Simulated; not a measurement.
{"formula": "Ga2GeSe", "space_group": "I-42d", "property": "effective masses", "method": {"name": "r²SCAN without spin–orbit coupling or phonons, as the bare bands' conductivity masses, averaged over each edge's carriers at 300 K", "program": "The DFT code and BoltzTraP2 26.3.1", "known_error": "In our tests against HSE06 with spin–orbit coupling, r²SCAN's mean masses were 8% off for the electrons of 12 semiconductors and 13% off for the holes of nine, which were mostly too light."}, "notes": ["A carrier's mass is the harmonic mean over directions.", "The distance to the next band is the least at one k-point, among the states within 0.1 eV of the edge."], "values": {"electron_mass_mₑ": 0.061, "electron_masses_by_direction_mₑ": {"in the ab plane": 0.061, "along c": 0.062}, "electron_density_of_states_mass_mₑ": 0.057, "effective_density_of_conduction_states_at_300_K_per_cm3": 3.4e+17, "conduction_bottom_at": "Γ", "distance_to_the_next_conduction_band_eV": 0.9, "hole_mass_mₑ": 0.52, "hole_masses_by_direction_mₑ": {"in the ab plane": 0.49, "along c": 0.58}, "hole_density_of_states_mass_mₑ": 2.2, "effective_density_of_valence_states_at_300_K_per_cm3": 8.3e+19, "valence_top_at": "Γ", "distance_to_the_next_valence_band_eV": 0.0}, "structure": {"cell": {"a": 5.728, "c": 11.581}, "sites": [["Ga", "8d", 0.2283, 0.25, 0.125], ["Ge", "4a", 0, 0, 0], ["Se", "4b", 0, 0, 0.5]], "relaxed_in": "r²SCAN", "starting_structure": "a calculated one from the Alexandria database"}, "ground_state": {"method": "r²SCAN", "program": "dft", "energy_above_hull_meV_per_atom": 0, "magnetic_order": "none"}, "notes_on_the_results": {"notes": ["The remaining notes are on the crystal's structure and ground state.", "At its size, the gap in r²SCAN is typically 20 to 40% too narrow, by our tests, and can be under half the real one."]}, "run_times": {"this_property": ["r²SCAN single point with band energies, 2 runs (8 atoms, 147 k-points): 7 s (bands at 1 k-point) and 12 s (bands at 30 k-points) on 4 vCPUs (AMD EPYC).", "r²SCAN single point with band energies, 5 runs (8 atoms, 147 k-points): from 13 s (bands at 254 k-points) to 20 s (bands at 320 k-points) on 16 vCPUs, summing to 83 s.", "BoltzTraP2, band interpolation and Boltzmann transport (8 atoms, 5 bands, 672 irreducible k-points): 24 s on 4 vCPUs (AMD EPYC).", "Together these used 25 vCPU-minutes."]}}